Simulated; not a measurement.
{"formula": "Hf3Mn2Fe7", "space_group": "R-3m", "property": "electric field gradients and quadrupole couplings", "method": {"name": "r²SCAN", "program": "dft", "known_error": "In our tests on 74 crystals, none a known magnet or with a U, 83 quadrupole couplings lay typically 10% from the measured ones, but small ones can be far off, and in four salts with nearly degenerate d orbitals Fe's Mössbauer splittings were mostly 1.6 to 3 times too large."}, "notes": ["The gradients are for atoms at rest. Vzz is the tensor's principal value of largest size. A coupling is the size of eQVzz/h, for the isotope's tabulated quadrupole moment Q (Stone, IAEA, INDC(NDS)-0833, 2021). A site's number counts its element's sites in the structure's order.", "Spin–orbit coupling is left out, which can move the gradients at and beside Hf. In our tests it moved some heavy elements' by next to nothing, and Bi's in Bi₂Se₃ by over half.", "The gradients are those of the magnetic state, whose order, uneven filling of the orbitals or slight distortion can give a site a gradient or an asymmetry that the structure's symmetry forbids. Where it makes a site's atoms differ, the largest is given. An NQR line leaves out the hyperfine field of that order, which would split it.", "The remaining notes are on the crystal's structure and ground state.", "r²SCAN puts the magnetic metals Cr, Fe and Co too low in energy beside many of their compounds, so one that has been made can seem unstable, most of all where that element is among its competing phases.", "r²SCAN can give a metal moments that are too large, or that the real one lacks, and can choose the wrong order."], "structure": {"cell": {"a": 4.93, "c": 24.204}, "sites": [["Hf", "3a", 0, 0, 0], ["Hf", "6c", 0, 0, 0.1417], ["Mn", "6c", 0, 0, 0.334], ["Fe", "3b", 0, 0, 0.5], ["Fe", "18h", 0.1636, 0.8364, 0.2481]], "relaxed_in": "r²SCAN", "starting_structure": "a calculated one from the Alexandria database"}, "values": {"sites": {"Hf1": {"Vzz_1e21_V_per_m2": 8.36, "asymmetry": 0.0, "isotope": "177Hf", "quadrupole_coupling_size_MHz": 681, "highest_NQR_line_MHz": 146}, "Hf2": {"Vzz_1e21_V_per_m2": 4.11, "asymmetry": 0.0, "isotope": "177Hf", "quadrupole_coupling_size_MHz": 335, "highest_NQR_line_MHz": 71.7}, "Mn": {"Vzz_1e21_V_per_m2": -5.2, "asymmetry": 0.0, "Vzz_axis": "along c", "isotope": "55Mn", "quadrupole_coupling_size_MHz": 41.5, "highest_NQR_line_MHz": 12.4}, "Fe1": {"Vzz_1e21_V_per_m2": -6.24, "asymmetry": 0.0}, "Fe2": {"Vzz_1e21_V_per_m2": -5.87, "asymmetry": 0.28}}}, "ground_state": {"method": "r²SCAN", "program": "dft", "energy_above_hull_meV_per_atom": 91, "magnetic_order": "antiferromagnetic"}, "notes_on_the_results": {"notes": ["By Löwdin's projections, Mn's d orbitals hold 5.70 electrons, and dxy + dx²−y² − (dxz + dyz)/2 − dz² is −0.18, with z along the axis of Vzz. These counts move charge from anions to cations, so they compare only between sites with like neighbours, and to about 0.03 electron. A positive imbalance makes Vzz more positive, but uneven p orbitals, which aren't counted, often outweigh it.", "At Hf1, Hf2, Fe1 and Fe2, a coarser mesh of k-points may change the gradient by up to a quarter, or by 0.04 × 10²¹ V/m² where it is small."]}, "run_times": {"this_property": ["r²SCAN single point with electric field gradients, 2 runs (24 atoms, spin-polarised): 60 s (256 k-points) and 65 s (675 k-points) on 16 vCPUs.", "r²SCAN single point (24 atoms, 256 k-points, spin-polarised): 92 s on 16 vCPUs (Intel Xeon).", "Together these used 58 vCPU-minutes."]}}